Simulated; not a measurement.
{"formula": "IrSiS", "space_group": "P2_1/c", "property": "Seebeck coefficient against doping and temperature", "of": {"carriers": "holes"}, "method": {"name": "Boltzmann equation at a constant relaxation time, on HSE06's bands with spin–orbit coupling, as our own script fitted them to its levels and r²SCAN's", "program": "The DFT code and BoltzTraP2 26.3.1", "known_error": "In our only tests with gaps over 1 eV in r²SCAN, on three oxides and TiCoSb, whose gaps reach 2.2 eV, it fell short of all 14 measured coefficients, typically by a third."}, "notes": ["BoltzTraP2 interpolated the bands from 574 k-points that symmetry leaves distinct, and misses further points near the edges by about 1 meV.", "Each mass is that of one parabolic band with as many holes and the same conductivity or Seebeck coefficient.", "The values without an axis are for grains of all orientations side by side. In so low a symmetry the axes are the conductivity's principal ones, which are found anew at each doping and temperature.", "While one sign of carrier conducts, the coefficient depends on how the relaxation time changes with energy, and not on its length. The second set of values has scattering in proportion to the density of states, which in doped crystals missed measurements by more, nearly always falling short, and sometimes had the wrong sign.", "Doping only moves the Fermi level in the static crystal's bands, which is crude at 10²¹ per cm³. Phonon drag and polarons are left out, and whether the crystal can be so doped or so heated isn't calculated.", "The remaining notes are on the crystal's structure and ground state.", "The gap in r²SCAN is typically 20 to 30% too narrow, by our tests."], "caution": "Some of these results are doubtful; see the notes after them.", "structure": {"cell": {"a": 5.861, "b": 5.896, "c": 5.954, "beta": 111.6}, "sites": [["Ir", "4e", 0.2283, 0.005, 0.2079], ["Si", "4e", 0.1606, 0.1304, 0.8164], ["S", "4e", 0.3392, 0.6126, 0.1355]], "relaxed_in": "r²SCAN", "starting_structure": "a guess, made by putting other elements into another crystal's structure, and relaxing or resizing it with learned potentials"}, "values": {"net_doping_per_cm3": [1e+18, 1e+19, 1e+20, 1e+21], "seebeck_coefficient_microvolt_per_K": {"300 K": [448, 262, 140, 67], "600 K": [622, 426, 252, 118], "900 K": [710, 512, 321, 154]}, "seebeck_coefficient_with_scattering_by_density_of_states_microvolt_per_K": {"300 K": [361, 172, 36, 12], "600 K": [480, 285, 113, 33], "900 K": [568, 371, 185, 61]}, "seebeck_coefficient_by_axis_microvolt_per_K": {"best conducting": {"300 K": [446, 258, 125, 76], "600 K": [602, 407, 234, 133], "900 K": [702, 505, 318, 170]}, "second": {"300 K": [439, 252, 129, 71], "600 K": [597, 402, 228, 119], "900 K": [679, 481, 291, 156]}, "third": {"300 K": [497, 318, 224, 52], "600 K": [713, 516, 324, 92], "900 K": [758, 559, 359, 125]}}, "conductivity_over_relaxation_time_1e18_per_ohm_m_s": {"300 K": [0.059, 0.57, 5.2, 41], "600 K": [0.048, 0.48, 4.6, 36], "900 K": [0.04, 0.39, 3.8, 32]}, "conductivity_over_relaxation_time_by_axis_1e18_per_ohm_m_s": {"best conducting": {"300 K": [0.09, 0.89, 7.7, 49], "600 K": [0.067, 0.67, 6.1, 46], "900 K": [0.051, 0.51, 4.9, 42]}, "second": {"300 K": [0.069, 0.67, 5.7, 38], "600 K": [0.05, 0.49, 4.5, 34], "900 K": [0.036, 0.36, 3.4, 30]}, "third": {"300 K": [0.017, 0.17, 2.2, 35], "600 K": [0.028, 0.28, 3.1, 29], "900 K": [0.032, 0.32, 3.2, 25]}}, "undoped_seebeck_coefficient_microvolt_per_K": {"900 K": 340}, "undoped_seebeck_coefficient_with_scattering_by_density_of_states_microvolt_per_K": {"900 K": 759}, "undoped_seebeck_coefficient_by_axis_microvolt_per_K": {"best conducting": {"900 K": 216}, "second": {"900 K": 411}, "third": {"900 K": 438}}, "undoped_conductivity_over_relaxation_time_1e18_per_ohm_m_s": {"900 K": 0.00026}, "undoped_conductivity_over_relaxation_time_by_axis_1e18_per_ohm_m_s": {"best conducting": {"900 K": 0.00031}, "second": {"900 K": 0.00025}, "third": {"900 K": 0.00022}}, "undoped_carriers_of_each_sign_per_cm3": {"900 K": 4300000000000000.0}, "fermi_level_below_the_valence_band_top_eV": {"300 K": [-0.06, 0.0, 0.1, 0.24], "600 K": [-0.21, -0.09, 0.04, 0.22], "900 K": [-0.4, -0.22, -0.03, 0.19]}, "conductivity_mass_in_electron_masses": {"300 K": [0.48, 0.49, 0.54, 0.69], "600 K": [0.58, 0.59, 0.62, 0.77], "900 K": [0.71, 0.71, 0.73, 0.87]}, "seebeck_mass_in_electron_masses": {"300 K": [0.71, 0.75, 1.2, 2.3], "600 K": [1.3, 1.4, 1.6, 2.2], "900 K": [1.8, 1.8, 1.9, 2.1]}, "highest_power_factor_over_relaxation_time_1e10_W_per_m_K2_s": {"300 K": 19, "600 K": 51, "900 K": 77}, "doping_at_that_power_factor_per_cm3": {"300 K": 7e+20, "600 K": 8e+20, "900 K": 1e+21}, "seebeck_coefficient_at_that_power_factor_microvolt_per_K": {"300 K": 82, "600 K": 130, "900 K": 157}, "with_a_coefficient_of_at_least_100_microvolt_per_K": {"highest_power_factor_over_relaxation_time_1e10_W_per_m_K2_s": {"300 K": 18}, "doping_at_that_power_factor_per_cm3": {"300 K": 4e+20}, "seebeck_coefficient_at_that_power_factor_microvolt_per_K": {"300 K": 100}}, "gap_of_these_bands_eV": 1.75}, "ground_state": {"method": "r²SCAN", "program": "dft", "energy_above_hull_meV_per_atom": 0, "magnetic_order": "none"}, "notes_on_the_results": {"notes": ["The bands are r²SCAN's, corrected by a fit to HSE06's own levels at 40 k-points. Near the edges the fit misses a point that is left out of it by about 6 meV, on average.", "The bands have a gap of 1.75 eV, against a gap of 1.21 eV in r²SCAN with spin–orbit coupling.", "Within 0.3 eV of their top, the valence bands have maxima at the zone-boundary point k = (0, 0.5, 0.5) (one valley), at the zone-boundary point k = (0, 0.5, 0.5) (one valley, 0.10 eV lower), at the zone-boundary point k = (0.5, 0, 0) (one valley, 0.13 eV lower), at a point near k = (0.49, 0.43, 0.03) (2 valleys, 0.13 eV lower) and further off at other points. Here k is in the reciprocal axes of the conventional cell. Valleys with a barrier of under 15 meV between them count as one.", "The undoped values hang on the gap, and the coefficient above all on the assumption that electrons and holes have the same relaxation time. At 900 K they hold only for a perfect crystal, since a real one's defects can outnumber so few carriers. At 900 K the coefficient can be tens of μV/K off, since the sums count no state over 18 kT from the Fermi level. At 300 and 600 K the gap is too wide for the sums to give them.", "The highest power factor is sought among the dopings of 10¹⁷ to 10²¹ per cm³ that give the coefficient the carriers' own sign, and leave the Fermi level within 0.5 eV of the gap. At 300 K its coefficient is under 100 μV/K in size, so the carriers' own conduction of heat would leave a poor thermoelectric."]}, "run_times": {"this_property": ["r²SCAN+SOC single point with band energies, 9 runs (12 atoms, 48 k-points): from 9 s (bands at 4 k-points) to 35 s (bands at 132 k-points) on 16 vCPUs, summing to 3.2 min.", "Gaussian-process model of a hybrid's correction to the bands, 3 runs: 1 to 2 s each on 4 vCPUs (AMD EPYC), summing to 5 s.", "HSE06+SOC single point with band energies, 2 runs (12 atoms, 3×3×3 k-mesh, light settings): 87 s (bands at 12 k-points) and 1.8 min (bands at 18 k-points) on 16 vCPUs (AMD EPYC).", "BoltzTraP2, band interpolation and Boltzmann transport (12 atoms, 9 bands, 574 irreducible k-points): 7 s on 4 vCPUs (AMD EPYC).", "BoltzTraP2, band interpolation and search for valleys (12 atoms, 9 bands, 574 irreducible k-points): 4 s on 4 vCPUs (AMD EPYC).", "Together these used 1.7 vCPU-hours."]}}